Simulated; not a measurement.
{"formula": "La2TiIr3Si4", "space_group": "P-4m2", "property": "Bader charges", "method": {"name": "r²SCAN, with Bader's analysis of the density", "program": "our DFT code", "known_error": "In our tests on over 100 crystals, our DFT code's and VASP's mean charges of an element differed by 0.01 e in the median, and by about 0.3 e at most, in perchlorates, where our DFT code's match a calculation with all the electrons."}, "notes": ["Sites are numbered by element in the order of the structure's list, and are given only where an element's atoms differ by 0.05 e or more.", "A Bader charge is not an oxidation state: in a salt it's usually smaller, and in an alloy it also counts how the atoms share the space.", "Our own script averages the atoms' charges, and gives any maximum of the density on a bond between two like atoms of a non-metal or metalloid to those atoms.", "Electrons between the atoms, as in an electride, count as an atom's unless the density has a maximum there.", "The values leave out spin–orbit coupling."], "structure": {"cell": {"a": 4.186, "c": 10.385}, "sites": [["La", "2g", 0, 0.5, 0.2578], ["Ti", "1a", 0, 0, 0], ["Ir", "1b", 0.5, 0.5, 0], ["Ir", "2g", 0, 0.5, 0.619], ["Si", "1c", 0.5, 0.5, 0.5], ["Si", "1d", 0, 0, 0.5], ["Si", "2g", 0, 0.5, 0.859]], "relaxed_in": "r²SCAN", "starting_structure": "a calculated one from the Alexandria database"}, "values": {"mean_charges_e": {"La": 1.58, "Ti": 1.3, "Ir": -1.89, "Si": 0.31}, "charges_of_unlike_sites_e": {"Ir1": -1.58, "Ir2": -2.05, "Si1": 0.98, "Si2": 1.03, "Si3": -0.4}, "mean_basin_volumes_Å3": {"La": 19.9, "Ti": 11.2, "Ir": 24.5, "Si": 14.3}}, "ground_state": {"method": "r²SCAN", "program": "our DFT code", "energy_above_hull_meV_per_atom": 76, "magnetic_order": "none"}, "run_times": {"this_property": ["Our DFT code, r²SCAN single point with Bader charges (10 atoms, 486 k-points): 64 s on 4 vCPUs (Intel Xeon)."]}}